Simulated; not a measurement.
{"material": "Cu(001) on MgTiO₃(0001) (ilmenite structure)", "family": "metal films on oxides and halides", "design": {"metal": "Cu(001)", "substrate": "MgTiO3(0001)"}, "interface": "Cu(001) on MgTiO₃(0001) (ilmenite structure)", "metal_structure": "fcc", "model": "A clean film on a clean face, at 0 K. It is strained to a common cell with at least six of its atoms to a layer, and never to a smaller one or a multiple of that, even where the two lattices match, so it usually meets the face at many different sites. The work of adhesion is the work to part them, or twice the metal's surface energy if that is less. The contact angle follows from it by the Young–Dupré equation.", "method": "r²SCAN+rVV10 with PAW at 450 eV, in the DFT code. The learned potential PET-MAD searched for the face's reconstruction and the film's placing, and DFT relaxed the lowest that it found, with the ceramic's lower half held and the film's outer layers rigid. There is no dipole correction. Each material's crystal and surface energy, and an insulator's band edges, were calculated once beforehand, and aren't among this design's timed runs.", "check_against_measurements": {"summary": "The work of adhesion was compared with published wetting, mostly read at second hand (Harding 1970, Ogino 1973, Li 1992, Gladkikh 2015, and others). Nearly all is of liquid drops, whose works were divided by 0.78, the median ratio of the liquids' measured tensions to the calculated surface energies. On 46 pairs, changes were 0.73 J/m² off, against 0.84 for predicting none, but changes of substrate alone were no better than predicting none, and Fe, Co and Ni on silica came out about 1 J/m² too low. So the least change is supported only for a change of metal. A single contact angle, fitted to all pairs, does better, at 0.60. Pairs that reacted in the laboratory were left out, though some are allowed here, such as Ti on MgO. The angle was not scored, and the height and the barrier are unchecked. Three pairs that were found later, on Y₂O₃ and BaTiO₃, were missed by 0.4 to 0.6 J/m², and leave those figures nearly as they are. Only 16 of the listed crystals were compared, so the rest are unchecked, as are films of Sb, Bi and compounds.", "properties": {"work of adhesion": {"bar": "missed, with an error in a change of 0.73 J/m² where at most 0.45 was allowed, and 73% of signs right where 80% were needed", "least_change_taken_as_resolved": "0.8 J/m²"}}, "failed": {"a work of adhesion's change between two substrates": "an error in a change of 0.68 J/m², against a bar of 0.45 and 0.60 for predicting no change"}}, "warnings": ["There is no Hubbard U, and no spin unless the metal is a magnet, so electrons that pass to the oxide's cations are poorly described."], "work_of_adhesion_J_per_m2": 0.92, "work_to_part_J_per_m2": 0.92, "work_to_part_before_sides_relax_J_per_m2": 1.05, "work_to_part_by_PET_MAD_J_per_m2": 0.59, "given_back_as_sides_relax_J_per_m2": {"film": 0.08, "ceramic": 0.05}, "contact_angle_degrees": 123, "metal_surface_energy_J_per_m2": 2.02, "ceramic_surface_energy_mean_of_both_faces_J_per_m2": 1.4, "first_layer_above_highest_ceramic_atom_angstrom": 2.1, "first_layer_to_nearest_ceramic_atom": {"Cu–Mg": {"least_angstrom": 2.54, "mean_angstrom": 2.78, "film_atoms": 14, "film_atoms_near_the_least": 10, "near_means_within_angstrom": 0.35}, "Cu–O": {"least_angstrom": 2.29, "mean_angstrom": 2.65, "film_atoms": 14, "film_atoms_near_the_least": 6, "near_means_within_angstrom": 0.35}, "Cu–Ti": {"least_angstrom": 3.45, "mean_angstrom": 3.82, "film_atoms": 14, "film_atoms_near_the_least": 7, "near_means_within_angstrom": 0.35}}, "in_the_top_angstrom_of_a_cell_of_the_bare_face": "1 Mg and 3 O", "area_angstrom2": 88.1, "film_principal_strains": [0.0015, -0.0088], "angle_as_laid_between_film_shortest_in_plane_bond_and_face_shortest_repeat_degrees": 0.0, "k_mesh": [5, 2, 1], "electron_barrier_with_HSE06_edges_eV": 1.78, "ceramic_HSE06_gap_on_its_mesh_eV": 5.34, "barrier_range_over_the_middle_atoms_eV": 0.35, "barrier_definition": "The bulk's HSE06 conduction edge, lined up on the electrostatic potential at the slab's middle atoms, less the slab's r²SCAN+rVV10 Fermi level. The range is the span of those atoms' line-ups. That span is between single sites of a thin, relaxed slab, and isn't the mean's error. In 173 test designs the innermost atoms alone moved the mean by at most about 0.25 eV.", "bulk_HSE06_and_r2SCAN_edges_seconds_on_16_CPUs": 20, "crystals": ["MgTiO₃ is indexed in R-3, with a = 5.043 Å, c = 13.833 Å, as DFT relaxed it. It started from the Crystallography Open Database's entry 9003758, which PET-MAD relaxed first."], "structure_relaxed_by_PET_MAD": {"cell_angstrom": [[5.043, 0.0, 0.0], [0.0, 17.471, 0.0], [0.0, 0.0, 26.058]], "elements": ["Mg", "Mg", "Mg", "Mg", "O", "O", "O", "O", "O", "O", "O", "O", "O", "O", "O", "O", "Ti", "Ti", "Ti", "Ti", "Ti", "Ti", "Ti", "Ti", "O", "O", "O", "O", "O", "O", "O", "O", "O", "O", "O", "O", "Mg", "Mg", "Mg", "Mg", "Mg", "Mg", "Mg", "Mg", "O", "O", "O", "O", "O", "O", "O", "O", "O", "O", "O", "O", "Ti", "Ti", "Ti", "Ti", "Ti", "Ti", "Ti", "Ti", "O", "O", "O", "O", "O", "O", "O", "O", "O", "O", "O", "O", "Mg", "Mg", "Mg", "Mg", "Cu", "Cu", "Cu", "Cu", "Cu", "Cu", "Cu", "Cu", "Cu", "Cu", "Cu", "Cu", "Cu", "Cu", "Cu", "Cu", "Cu", "Cu", "Cu", "Cu", "Cu", "Cu", "Cu", "Cu", "Cu", "Cu", "Cu", "Cu", "Cu", "Cu", "Cu", "Cu", "Cu", "Cu", "Cu", "Cu", "Cu", "Cu", "Cu", "Cu", "Cu", "Cu", "Cu", "Cu", "Cu", "Cu", "Cu", "Cu", "Cu", "Cu", "Cu", "Cu", "Cu", "Cu", "Cu", "Cu"], "positions_angstrom": [[2.519, 10.188, 5.5], [5.041, 14.556, 5.5], [2.519, 1.453, 5.5], [5.041, 5.821, 5.5], [3.491, 11.778, 5.79], [0.969, 16.145, 5.79], [3.491, 3.042, 5.79], [0.969, 7.41, 5.79], [0.657, 10.236, 5.789], [3.179, 14.604, 5.789], [0.657, 1.501, 5.789], [3.179, 5.868, 5.789], [0.888, 12.92, 5.789], [3.41, 17.288, 5.789], [0.888, 4.185, 5.789], [3.41, 8.552, 5.789], [5.041, 8.733, 6.62], [2.52, 13.101, 6.62], [5.041, 17.468, 6.62], [2.52, 4.366, 6.62], [5.042, 11.646, 7.114], [2.52, 16.013, 7.114], [5.042, 2.91, 7.114], [2.52, 7.278, 7.114], [4.088, 13.029, 7.987], [1.566, 17.396, 7.987], [4.088, 4.294, 7.987], [1.566, 8.661, 7.987], [4.322, 10.128, 7.987], [1.8, 14.495, 7.987], [4.322, 1.392, 7.987], [1.8, 5.76, 7.987], [1.673, 11.781, 7.987], [4.195, 16.149, 7.987], [1.673, 3.046, 7.987], [4.195, 7.413, 7.987], [2.522, 10.191, 8.915], [-0.0, 14.559, 8.915], [2.522, 1.456, 8.915], [-0.0, 5.824, 8.915], [-0.006, 8.732, 9.465], [2.518, 13.109, 9.463], [-0.0, 0.005, 9.451], [2.52, 4.361, 9.452], [0.93, 10.258, 10.479], [3.478, 14.629, 10.448], [0.968, 1.53, 10.409], [3.461, 5.892, 10.436], [3.242, 8.806, 10.475], [0.724, 13.149, 10.467], [3.248, 0.056, 10.418], [0.723, 4.447, 10.427], [3.345, 11.516, 10.473], [0.835, 15.875, 10.427], [3.379, 2.772, 10.412], [0.841, 7.15, 10.453], [5.018, 11.661, 11.328], [2.507, 16.034, 11.287], [5.057, 2.897, 11.276], [2.521, 7.261, 11.312], [2.492, 10.174, 11.81], [5.028, 14.582, 11.793], [2.54, 1.468, 11.764], [5.043, 5.798, 11.779], [1.51, 11.471, 12.714], [4.062, 15.881, 12.685], [1.565, 2.788, 12.602], [4.05, 7.106, 12.634], [4.378, 13.076, 12.671], [1.875, 17.431, 12.602], [4.396, 4.297, 12.621], [1.856, 8.678, 12.688], [4.106, 10.413, 12.716], [1.616, 14.772, 12.627], [4.171, 1.63, 12.603], [1.609, 6.015, 12.687], [5.004, 8.728, 13.004], [2.488, 13.108, 13.004], [5.073, 17.475, 13.055], [2.542, 4.375, 13.045], [4.122, 18.483, 15.277], [4.093, 15.926, 15.07], [4.199, 13.388, 15.137], [4.056, 10.858, 14.989], [4.17, 8.439, 15.401], [4.096, 6.015, 15.146], [4.144, 20.974, 15.196], [6.651, 18.42, 15.225], [6.628, 15.914, 15.139], [6.693, 13.48, 15.397], [6.571, 11.053, 15.008], [6.724, 8.512, 15.121], [6.616, 5.979, 15.059], [6.648, 20.904, 15.288], [5.39, 19.694, 16.993], [5.38, 17.167, 16.933], [5.369, 14.718, 16.964], [5.379, 12.169, 16.949], [5.432, 9.756, 16.93], [5.444, 7.193, 16.964], [5.386, 4.749, 16.941], [2.876, 19.698, 16.991], [2.865, 17.17, 16.945], [2.92, 14.724, 16.967], [2.911, 12.159, 16.929], [2.853, 9.748, 16.94], [2.845, 7.2, 16.969], [2.864, 4.749, 16.931], [4.137, 18.448, 18.778], [4.137, 15.952, 18.778], [4.137, 13.456, 18.778], [4.137, 10.96, 18.778], [4.137, 8.465, 18.778], [4.137, 5.969, 18.778], [4.137, 20.944, 18.778], [6.658, 18.448, 18.778], [6.658, 15.952, 18.778], [6.658, 13.456, 18.778], [6.658, 10.96, 18.778], [6.658, 8.465, 18.778], [6.658, 5.969, 18.778], [6.658, 20.944, 18.778], [5.398, 19.696, 20.558], [5.398, 17.2, 20.558], [5.398, 14.704, 20.558], [5.398, 12.208, 20.558], [5.398, 9.713, 20.558], [5.398, 7.217, 20.558], [5.398, 4.721, 20.558], [2.876, 19.696, 20.558], [2.876, 17.2, 20.558], [2.876, 14.704, 20.558], [2.876, 12.208, 20.558], [2.876, 9.713, 20.558], [2.876, 7.217, 20.558], [2.876, 4.721, 20.558]]}, "structure_relaxed_by_DFT": {"cell_angstrom": [[5.043, 0.0, 0.0], [0.0, 17.471, 0.0], [0.0, 0.0, 26.058]], "elements": ["Mg", "Mg", "Mg", "Mg", "O", "O", "O", "O", "O", "O", "O", "O", "O", "O", "O", "O", "Ti", "Ti", "Ti", "Ti", "Ti", "Ti", "Ti", "Ti", "O", "O", "O", "O", "O", "O", "O", "O", "O", "O", "O", "O", "Mg", "Mg", "Mg", "Mg", "Mg", "Mg", "Mg", "Mg", "O", "O", "O", "O", "O", "O", "O", "O", "O", "O", "O", "O", "Ti", "Ti", "Ti", "Ti", "Ti", "Ti", "Ti", "Ti", "O", "O", "O", "O", "O", "O", "O", "O", "O", "O", "O", "O", "Mg", "Mg", "Mg", "Mg", "Cu", "Cu", "Cu", "Cu", "Cu", "Cu", "Cu", "Cu", "Cu", "Cu", "Cu", "Cu", "Cu", "Cu", "Cu", "Cu", "Cu", "Cu", "Cu", "Cu", "Cu", "Cu", "Cu", "Cu", "Cu", "Cu", "Cu", "Cu", "Cu", "Cu", "Cu", "Cu", "Cu", "Cu", "Cu", "Cu", "Cu", "Cu", "Cu", "Cu", "Cu", "Cu", "Cu", "Cu", "Cu", "Cu", "Cu", "Cu", "Cu", "Cu", "Cu", "Cu", "Cu", "Cu", "Cu", "Cu"], "positions_angstrom": [[2.519, 10.188, 5.5], [5.041, 14.556, 5.5], [2.519, 1.453, 5.5], [5.041, 5.821, 5.5], [3.491, 11.778, 5.79], [0.969, 16.145, 5.79], [3.491, 3.042, 5.79], [0.969, 7.41, 5.79], [0.657, 10.236, 5.789], [3.179, 14.604, 5.789], [0.657, 1.501, 5.789], [3.179, 5.868, 5.789], [0.888, 12.92, 5.789], [3.41, 17.288, 5.789], [0.888, 4.185, 5.789], [3.41, 8.552, 5.789], [5.041, 8.733, 6.62], [2.52, 13.101, 6.62], [5.041, 17.468, 6.62], [2.52, 4.366, 6.62], [5.042, 11.646, 7.114], [2.52, 16.013, 7.114], [5.042, 2.91, 7.114], [2.52, 7.278, 7.114], [4.088, 13.029, 7.987], [1.566, 17.396, 7.987], [4.088, 4.294, 7.987], [1.566, 8.661, 7.987], [4.322, 10.128, 7.987], [1.8, 14.495, 7.987], [4.322, 1.392, 7.987], [1.8, 5.76, 7.987], [1.673, 11.781, 7.987], [4.195, 16.149, 7.987], [1.673, 3.046, 7.987], [4.195, 7.413, 7.987], [2.522, 10.191, 8.915], [0.0, 14.559, 8.915], [2.522, 1.456, 8.915], [0.0, 5.824, 8.915], [-0.002, 8.731, 9.476], [2.524, 13.109, 9.475], [0.006, 0.002, 9.461], [2.524, 4.361, 9.463], [0.933, 10.26, 10.466], [3.49, 14.634, 10.426], [0.975, 1.535, 10.382], [3.467, 5.9, 10.413], [3.244, 8.806, 10.46], [0.726, 13.144, 10.447], [3.247, 0.053, 10.392], [0.722, 4.446, 10.401], [3.352, 11.513, 10.459], [0.849, 15.869, 10.404], [3.388, 2.767, 10.385], [0.852, 7.146, 10.433], [5.024, 11.666, 11.334], [2.518, 16.032, 11.284], [5.062, 2.898, 11.269], [2.527, 7.258, 11.315], [2.496, 10.172, 11.795], [5.041, 14.587, 11.778], [2.546, 1.47, 11.742], [5.05, 5.799, 11.76], [1.514, 11.468, 12.704], [4.075, 15.89, 12.662], [1.571, 2.792, 12.571], [4.06, 7.112, 12.61], [4.384, 13.081, 12.645], [1.876, 17.432, 12.569], [4.394, 4.298, 12.586], [1.858, 8.677, 12.668], [4.103, 10.42, 12.716], [1.632, 14.762, 12.603], [4.178, 1.626, 12.573], [1.617, 6.009, 12.67], [5.009, 8.735, 12.995], [2.501, 13.099, 13.004], [5.084, 17.482, 13.066], [2.549, 4.37, 13.054], [4.1, 18.488, 15.254], [4.081, 15.927, 15.069], [4.167, 13.391, 15.151], [4.077, 10.85, 14.963], [4.15, 8.425, 15.365], [4.095, 5.995, 15.151], [4.122, 20.968, 15.186], [6.632, 18.423, 15.224], [6.619, 15.933, 15.131], [6.666, 13.496, 15.361], [6.588, 11.068, 14.991], [6.699, 8.509, 15.122], [6.615, 5.98, 15.058], [6.625, 20.896, 15.259], [5.372, 19.699, 16.965], [5.364, 17.169, 16.903], [5.357, 14.715, 16.938], [5.371, 12.172, 16.919], [5.417, 9.756, 16.886], [5.425, 7.192, 16.931], [5.378, 4.741, 16.92], [2.857, 19.693, 16.962], [2.855, 17.174, 16.925], [2.895, 14.724, 16.936], [2.89, 12.156, 16.888], [2.849, 9.743, 16.908], [2.836, 7.204, 16.942], [2.848, 4.743, 16.9], [4.124, 18.445, 18.731], [4.123, 15.949, 18.731], [4.123, 13.454, 18.731], [4.123, 10.958, 18.731], [4.123, 8.462, 18.731], [4.123, 5.966, 18.731], [4.124, 20.941, 18.731], [6.645, 18.445, 18.731], [6.645, 15.949, 18.731], [6.645, 13.454, 18.731], [6.645, 10.958, 18.731], [6.645, 8.462, 18.731], [6.645, 5.966, 18.731], [6.645, 20.941, 18.731], [5.384, 19.693, 20.512], [5.384, 17.197, 20.512], [5.384, 14.702, 20.512], [5.384, 12.206, 20.512], [5.384, 9.71, 20.512], [5.384, 7.214, 20.512], [5.384, 4.718, 20.512], [2.863, 19.693, 20.512], [2.863, 17.197, 20.512], [2.863, 14.702, 20.512], [2.863, 12.206, 20.512], [2.863, 9.71, 20.512], [2.863, 7.214, 20.512], [2.863, 4.718, 20.512]]}, "run_times": ["search of a film's placings with PET-MAD (136 atoms): 83 s on 16 vCPUs (AMD EPYC).", "r²SCAN+rVV10 relaxation of a slab, 5 runs (56 to 136 atoms): 59 to 474 s each on 16 vCPUs (AMD EPYC).", "r²SCAN+rVV10 levels of a slab (136 atoms): 132 s on 16 vCPUs (AMD EPYC)."]}